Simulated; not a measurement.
{"subject": "Segregation of In to the coincidence interface of Mo(110) with β-Si3N4(0001)", "series": ["Guests at the coincidence interface of Mo(110) with β-Si3N4(0001), in which the guest changes", "In at the interfaces of Mo (bcc), in which the other material or the faces that meet changes"], "method": "Plane-wave PAW r²SCAN, at a cutoff of 510 eV, with no spin–orbit coupling, zero-point energy or entropy. The periodic cell has 202 sites and one guest for every 1.05 nm² of the interface, 7.7 Å from its images. Its size is fixed, and its second interface, whose atoms are held, is 13.0 Å away across the Mo. The learned potential PET-MAD proposed forms at the interface from 45 starts. r²SCAN relaxed 7 of those forms, mostly the likeliest to be lowest. The perfect crystal, in a cell of 128 sites, was searched likewise. The starts had the guest both on sites and in holes, and an atom that it replaces goes to the perfect crystal. A guest beside a vacancy wasn't tried, and a large one may lie lower there. Nor was it tried on the sites of the Si3N4 or inside that, where it may lie lower. Relaxations ran to 0.015 eV/Å, looser than the program's default, on 3 k-points with a Gaussian smearing of 0.25 eV. Each energy is a single point on 24 k-points, at a smearing of 0.15 eV, with a search for lower electronic states, extrapolated to no smearing. In those the program solves a few k-points and interpolates to the rest, which isn't its default, and the search's trials take a coarser mesh. The other cells' meshes are about as dense. The other methods are such single points on r²SCAN's lowest structures, scaled to their own volume of Mo: PBEsol (480 eV, lengths × 0.9932) and RPBE (480 eV, lengths × 1.008). Neighbours are an element's atoms up to 1.25 times as far as its nearest. A segregation energy is a form's energy less that of the guest's lowest form in the perfect crystal, so a negative one means that the interface binds it. Whether the guest would dissolve or precipitate isn't tested.", "known_errors": "In our tests on 6 cases at interfaces, twice the area moved the lowest segregation energy by 0.04 eV on average (8% of the mean size, and at most 0.11 eV), and the change in the work of separation by 0.07 eV on average (8% of the mean size, and at most 0.18 eV). Harder searches on other potentials found a form over 0.05 eV lower, in the bulk or at the interface, in none of 20 random cases, and on the faces in 4 of 20. None of those tests had a compound wire or SiO2. ", "lab_check": "Too few measurements could be compared to pass or fail our segregation energies at interfaces. Against the only one, a loosely measured enthalpy at Al's interface with Al₂O₃, r²SCAN bound the guest too weakly, by 57% of the measured size.", "clean_interface": {"method": "r²SCAN", "surface_cells_of_wire_and_partner": [15, 2], "angle_between_their_shortest_lattice_vectors_deg": 19.5, "wire_strain_percent": 0, "partner_principal_strains_percent": [3.6, 1.5], "wire_thickness_A": 13.0, "partner_thickness_A": 12.1, "wire_atoms_in_a_full_layer": 15, "wire_atoms_added_at_the_interface": 0, "wires_outer_layers": [{"atoms": 15, "spacing_from_the_partners_first_layer_A": 1.93}], "pairs_across_the_interface": {"Mo-N": {"shortest_A": 2.11, "within_2.7_A": {"pairs_per_nm2": 15.2, "mean_A": 2.3}}, "Mo-Si": {"shortest_A": 2.39, "within_3.18_A": {"pairs_per_nm2": 18.0, "mean_A": 2.68}}}, "work_of_separation_J_m2": 3.3, "parted_face": "The faces keep the interface's own arrangement or number of atoms, so they aren't both perfect.", "work_of_adhesion_against_a_perfect_face_J_m2": 3.16, "work_of_parting_one_layer_within_the_wire_J_m2": 5.85, "found_by": "learned potentials' searches over translations and the number of the wire's atoms, with the lowest forms relaxed in r²SCAN. The orientation and termination were chosen, and the interface was kept sharp."}, "in_the_perfect_crystal": [{"form": "in place of Mo", "r²SCAN": {"site_without_the_guest": {"neighbours": "14 Mo at a mean 2.91 Å", "Voronoi_volume_A3": 15.6}, "guest_to_neighbours_A": {"Mo": [2.8, 2.8, 2.81, 2.81, 2.81, 2.81, 2.81, 2.81, 3.13, 3.13, 3.13, 3.13, 3.13, 3.13]}, "guest_Voronoi_volume_A3": 16.5, "largest_move_of_the_host_A": 0.08, "guest_Bader_charge_e": -0.07, "guest_Hirshfeld_moment_muB": 0.0}, "PBEsol": {"guest_Hirshfeld_moment_muB": 0.0}, "RPBE": {"guest_Hirshfeld_moment_muB": 0.0}}], "at_the_interface": [{"form": "in place of Mo, 0.9 Å from the plane (the roomiest site)", "such_places_per_nm2": 0.95, "r²SCAN": {"site_without_the_guest": {"neighbours": "9 Mo at a mean 2.86 Å, 1 N at a mean 2.64 Å and 4 Si at a mean 3.57 Å", "Voronoi_volume_A3": 16.9}, "guest_to_neighbours_A": {"Mo": [2.73, 2.79, 2.83, 2.86, 2.91, 2.92, 3.14, 3.17, 3.23, 3.3], "N": [2.84, 3.29, 3.32], "Si": [3.15, 3.56, 3.63, 3.9]}, "guest_Voronoi_volume_A3": 18.5, "largest_move_of_the_host_A": 0.26, "guest_Bader_charge_e": 0.18, "guest_Hirshfeld_moment_muB": 0.0, "segregation_energy_eV": -1.13}, "PBEsol": {"guest_Hirshfeld_moment_muB": 0.0}, "RPBE": {"guest_Hirshfeld_moment_muB": 0.0}}, {"form": "in place of Mo, 0.9 Å from the plane", "such_places_per_nm2": 0.95, "r²SCAN": {"site_without_the_guest": {"neighbours": "1 N at a mean 2.41 Å, 10 Mo at a mean 2.90 Å and 1 Si at a mean 2.70 Å", "Voronoi_volume_A3": 15.9}, "guest_to_neighbours_A": {"N": [2.72, 3.26], "Si": [2.79], "Mo": [2.81, 2.82, 2.83, 2.86, 2.86, 2.86, 3.03, 3.09, 3.18, 3.27]}, "guest_Voronoi_volume_A3": 17.5, "largest_move_of_the_host_A": 0.29, "guest_Bader_charge_e": 0.17, "guest_Hirshfeld_moment_muB": 0.0, "segregation_energy_eV": -0.59}}, {"form": "in place of Mo, 0.8 Å from the plane", "such_places_per_nm2": 0.95, "r²SCAN": {"site_without_the_guest": {"neighbours": "1 N at a mean 2.12 Å and 10 Mo at a mean 2.93 Å", "Voronoi_volume_A3": 15.9}, "guest_to_neighbours_A": {"N": [2.39], "Mo": [2.76, 2.81, 2.85, 2.86, 2.92, 2.92, 2.97, 3.14, 3.29, 3.32], "Si": [3.22, 3.37, 3.67, 3.83, 3.97]}, "guest_Voronoi_volume_A3": 17.3, "largest_move_of_the_host_A": 0.23, "guest_Bader_charge_e": 0.33, "guest_Hirshfeld_moment_muB": 0.0, "segregation_energy_eV": -0.54}}, {"form": "in place of Mo, 1.2 Å from the plane", "such_places_per_nm2": 0.95, "r²SCAN": {"site_without_the_guest": {"neighbours": "1 Si at a mean 2.48 Å, 9 Mo at a mean 2.79 Å and 5 N at a mean 3.40 Å", "Voronoi_volume_A3": 15.3}, "guest_to_neighbours_A": {"Si": [2.51], "Mo": [2.72, 2.75, 2.79, 2.81, 2.87, 2.87, 3.01, 3.06, 3.14, 3.29], "N": [3.0, 3.23, 3.34, 3.48, 3.49]}, "guest_Voronoi_volume_A3": 16.9, "largest_move_of_the_host_A": 0.2, "guest_Bader_charge_e": -0.16, "guest_Hirshfeld_moment_muB": 0.0, "segregation_energy_eV": -0.42}}, {"form": "in place of Mo, 0.9 Å from the plane", "such_places_per_nm2": 0.95, "r²SCAN": {"site_without_the_guest": {"neighbours": "1 N at a mean 2.40 Å, 1 Si at a mean 2.65 Å and 10 Mo at a mean 2.90 Å", "Voronoi_volume_A3": 15.8}, "guest_to_neighbours_A": {"N": [2.57], "Si": [2.71, 3.37], "Mo": [2.79, 2.79, 2.8, 2.85, 2.86, 2.89, 3.06, 3.16, 3.2, 3.27]}, "guest_Voronoi_volume_A3": 17.4, "largest_move_of_the_host_A": 0.17, "guest_Bader_charge_e": 0.15, "guest_Hirshfeld_moment_muB": 0.0, "segregation_energy_eV": -0.31}}, {"form": "in place of Mo, 1.1 Å from the plane", "such_places_per_nm2": 0.95, "r²SCAN": {"site_without_the_guest": {"neighbours": "1 Si at a mean 2.39 Å, 1 N at a mean 2.48 Å and 10 Mo at a mean 2.86 Å", "Voronoi_volume_A3": 15.3}, "guest_to_neighbours_A": {"Si": [2.48], "Mo": [2.69, 2.71, 2.82, 2.82, 2.82, 2.9, 2.93, 3.07, 3.14, 3.27], "N": [2.8]}, "guest_Voronoi_volume_A3": 17.0, "largest_move_of_the_host_A": 0.22, "guest_Bader_charge_e": -0.07, "guest_Hirshfeld_moment_muB": 0.0, "segregation_energy_eV": -0.28}}, {"form": "in place of Mo, 0.8 Å from the plane (the tightest site)", "such_places_per_nm2": 0.95, "r²SCAN": {"site_without_the_guest": {"neighbours": "2 N at a mean 2.15 Å, 2 Si at a mean 2.77 Å and 9 Mo at a mean 2.90 Å", "Voronoi_volume_A3": 13.9}, "guest_to_neighbours_A": {"N": [2.28, 2.82], "Si": [2.67, 3.1], "Mo": [2.75, 2.75, 2.8, 2.82, 2.83, 2.87, 3.0, 3.1, 3.12, 3.4]}, "guest_Voronoi_volume_A3": 15.7, "largest_move_of_the_host_A": 0.56, "guest_Bader_charge_e": 0.37, "guest_Hirshfeld_moment_muB": 0.0, "segregation_energy_eV": 0.68}}], "lowest_form": {"segregation_energy_eV": {"r²SCAN": -1.13, "PBEsol": -1.05, "RPBE": -1.12}, "agreement": "The methods agree on the sign. In r²SCAN, PBEsol and RPBE the interface binds the guest. They span 0.08 eV, or 7% of the largest."}, "cohesion": {"method": "The cell is parted between its two materials by 13 Å of vacuum, with a dipole correction, and relaxed. The change in the work of separation is the guest's energy on the faces less that in its lowest form at the interface (Rice and Wang's measure), so a positive one strengthens it and a negative one embrittles it. This is ideal brittle parting, with no plasticity, and it matters only as far as the guest gathers there. r²SCAN relaxed 3 of the potential's forms on the faces. The two materials stay joined at the cell's second interface.", "lab_check": "This sort missed its lab check, of the sign of a guest's effect on adhesion. With the guest in the lowest form that counted on either face, r²SCAN (in some cases r²SCAN+rVV10) had the right sign in 12 of 13 cases where it lowers a measured adhesion, and in 6 of 11 where it raises one (3 of 11 before we found values on oxides' faces unsound, and stopped counting them). With the guest kept on the wire's face those were 9 of 13 and 9 of 11. Most of the measurements are loose, and a bare face can be far more reactive than a real one.", "doubts": ["Some of these results are doubtful; see the notes after them."], "with_the_guest_on_the_face_of_the_wire": {"form": "in place of Mo, 0.6 Å beyond the outermost plane of the face of Mo", "r²SCAN": {"site_without_the_guest": {"neighbours": "10 Mo at a mean 2.87 Å"}, "guest_off_that_site_A": 0.57, "guest_to_neighbours_A": {"Mo": [2.89, 2.89, 2.89, 2.9, 3.13, 3.14, 3.14, 3.15, 3.48, 3.48]}, "largest_move_of_the_host_A": 0.13, "guest_Bader_charge_e": -0.14, "guest_Hirshfeld_moment_muB": 0.0, "change_in_work_function_eV": 0.01, "segregation_energy_eV": -2.24}, "PBEsol": {"guest_Hirshfeld_moment_muB": 0.0}, "RPBE": {"guest_Hirshfeld_moment_muB": 0.0}, "change_in_work_of_separation_eV_per_guest": {"r²SCAN": -1.11, "PBEsol": -1.17, "RPBE": -1.09}}, "with_the_guest_on_the_face_of_the_other_material": {"form": "added, 0.9 Å beyond the outermost plane of the face of Si3N4", "r²SCAN": {"guest_to_neighbours_A": {"N": [2.21, 2.74], "Si": [2.71]}, "largest_move_of_the_host_A": 0.55, "guest_Bader_charge_e": 0.76, "guest_Hirshfeld_moment_muB": 0.52, "change_in_work_function_eV": -0.51}, "PBEsol": {"guest_Hirshfeld_moment_muB": 0.5}, "RPBE": {"guest_Hirshfeld_moment_muB": 0.5}}, "notes_on_the_results": {"doubts": ["So its faces are metastable, and the value of a guest that disturbs them is unsure by up to about 0.9 eV.", "The bare Si3N4 is rough and soft. "]}}, "structure": {"about": "The lowest form at the interface, relaxed in r²SCAN, in Å, from the guest outwards. The interface is normal to z.", "cell": [[0.0, 7.718, 0.0], [-13.643, 0.0, 0.0], [-1.589, -1.195, 25.086]], "atoms": "In 0.00 0.00 0.00; Mo -2.72 0.04 -0.30; Mo 2.79 -0.13 -0.12; Mo -0.99 2.63 -0.30; N 2.15 -0.01 1.86; Mo 0.89 -2.71 -0.18; Mo -0.95 -1.32 -2.42; Mo 0.89 1.30 -2.46; Mo -1.84 -2.54 -0.17; Si 0.14 2.56 1.84; Mo 1.82 2.58 -0.32; Mo 1.77 -1.27 -2.38; N -0.27 -1.05 3.10; Mo -1.84 1.28 -2.41; N -2.61 0.08 2.05; Si -1.37 0.30 3.27; Si 1.50 -0.86 3.20; N -0.39 1.75 3.27; N 1.89 2.72 1.94; N -0.48 -3.48 1.64; Si 3.11 1.43 1.88; Si -3.25 -1.57 1.85; Si -0.96 -2.67 3.13; Si -3.91 1.20 1.74; Mo 3.64 -2.54 -0.23; Mo -3.64 2.63 -0.20; Mo 3.61 1.28 -2.38; Mo -3.70 -1.25 -2.37; Mo -0.05 3.88 -2.43; Si 2.53 -3.35 1.86; Mo -0.04 0.01 -4.63; N 2.14 -2.47 3.30; N -2.71 -2.45 3.24; N 1.97 -0.03 4.67; Mo 4.50 -1.26 -2.44; N -2.36 0.37 4.71; Mo 4.56 2.69 -0.10; Mo 2.72 3.87 -2.40; Mo -4.62 1.34 -2.34; Si 0.21 2.60 4.68; Mo 2.70 0.01 -4.63; Mo 0.89 -2.56 -4.63; N -4.95 -1.29 1.63; Mo 5.38 0.09 -0.09; Mo -2.77 0.03 -4.61; Mo -2.81 3.92 -2.39; Mo -4.69 -2.66 -0.01; Mo -0.96 2.60 -4.64; N 4.09 1.39 3.30; Mo -5.45 0.07 -0.07; Mo 1.79 2.59 -4.62; Mo -1.86 -2.54 -4.62; Si 3.04 1.37 4.69; N 1.97 2.77 4.68; N -0.52 -3.52 4.61; N 4.26 -3.61 1.73; N -4.61 1.52 3.27; N -0.32 -1.05 6.07; N -4.93 3.46 1.40; Si -4.13 0.56 4.64; Si -1.37 0.37 6.12; Si 1.45 -0.87 6.10; Si 2.68 -3.33 4.70; Mo 3.61 -2.55 -4.62; N -0.30 1.78 6.13; Mo -3.67 2.60 -4.60; Si -3.80 -2.47 4.60; N 6.39 0.25 1.77; Si -1.04 -2.66 6.03; Si 5.84 1.18 3.14; N -4.85 -1.05 4.55; Mo 6.29 -2.50 -0.37; Mo 6.31 1.29 -2.31; Mo -6.40 -1.24 -2.36; Si -5.41 3.05 3.07; Mo -6.39 2.71 0.02; Mo 4.52 2.59 -4.59; N 2.20 -2.46 6.12; Mo -4.59 -2.54 -4.61; Mo 0.88 1.31 -6.84; Mo -0.94 -1.28 -6.85; Mo 5.42 3.83 -2.42; Si -6.70 -1.42 1.77; Mo 5.44 0.03 -4.60; N -2.82 -2.52 6.05; Mo -5.51 3.86 -2.37; Si 5.36 -3.53 3.11; Mo -5.49 0.04 -4.59; Mo 1.79 -1.28 -6.85; Mo -1.85 1.31 -6.85; N 4.44 -3.50 4.62; N 4.03 1.35 6.13; N 6.44 -2.16 3.24; N 6.48 2.81 2.98; N -4.90 -3.84 4.55; N -4.62 1.41 6.08; N 1.96 -0.02 7.53; Mo 3.61 1.31 -6.81; N 6.31 0.35 4.62; Mo -3.66 -1.25 -6.83; Mo -0.02 3.87 -6.84; N -2.37 0.41 7.55; Si 0.22 2.63 7.56; Si -6.62 -1.26 4.62; Mo 6.34 -2.54 -4.61; Si 3.03 1.38 7.57; N -0.54 -3.49 7.48; Mo 4.53 -1.27 -6.83; Mo -6.39 2.60 -4.60; Mo -4.57 1.32 -6.84; Mo 2.70 3.89 -6.86; N 1.98 2.81 7.59; Mo -2.77 3.89 -6.86; Si 5.79 1.19 6.06; Si -5.38 3.00 6.01; Si -4.14 0.55 7.54; Si 2.70 -3.30 7.56; Si -3.81 -2.48 7.48; Si 5.45 -3.50 6.04; N -4.85 -1.06 7.50; N -0.32 -1.00 8.98; Mo -0.03 -0.03 -9.05; Si -1.37 0.42 8.97; Si 1.45 -0.85 8.97; N -0.30 1.82 9.01; Si -1.04 -2.61 8.89; N 4.47 -3.47 7.50; Mo 2.74 -0.02 -8.99; Mo 6.34 1.31 -6.82; Mo -6.38 -1.25 -6.83; Mo -0.93 2.57 -9.10; Mo -2.76 0.04 -9.14; Mo 0.90 -2.58 -9.16; Mo -1.85 -2.55 -9.04; Mo 5.44 3.90 -6.85; N 2.20 -2.45 9.00; Mo -5.48 3.89 -6.83; N -7.13 -2.09 6.07; Mo 1.80 2.61 -9.05; N -2.81 -2.48 8.91; N -4.86 -3.90 7.47; N -7.14 2.80 6.00; N 6.27 0.33 7.50; N 4.03 1.38 9.00; Si -6.61 -1.26 7.52; Mo -3.66 2.60 -9.07; Mo 3.64 -2.54 -9.13; N -4.66 1.37 9.00; Mo 4.55 2.67 -9.02; Mo -4.57 -2.49 -9.08; Mo 5.46 0.03 -9.01; N 2.00 0.03 10.36; Mo -5.47 0.07 -9.06; N -2.40 0.47 10.39; Si 5.78 1.17 8.94; Si 0.21 2.69 10.45; Si -5.38 2.98 8.91; N -0.47 -3.43 10.30; Si 3.07 1.40 10.50; Si 5.45 -3.51 8.93; N 1.98 2.81 10.59; Mo 0.83 1.11 -11.07; Si 2.66 -3.29 10.48; Si -4.17 0.53 10.49; Si -3.78 -2.48 10.38; Mo 6.35 -2.50 -9.06; Mo -1.08 -1.36 -11.34; Mo -1.84 1.39 -11.32; Mo 1.91 -1.24 -11.33; N -4.85 -1.09 10.48; N -7.10 -2.12 8.96; Mo 3.63 1.33 -11.00; N -7.14 2.79 8.94; N 4.42 -3.48 10.36; Mo 7.24 2.62 -9.06; N -0.28 -0.91 11.86; Si -1.43 0.56 11.81; Mo 0.01 3.91 -11.31; Si 1.52 -0.72 11.85; Si -0.99 -2.56 11.69; Mo -3.74 -1.29 -11.35; N -4.81 -3.91 10.33; N -0.43 1.99 11.90; Mo -2.68 3.85 -11.20; N -2.69 -2.41 11.69; N 2.06 -2.40 11.85; Mo 2.64 3.66 -11.44; Mo -4.56 1.43 -11.33; Mo 4.63 -1.29 -11.37; Si -6.60 -1.32 10.45; N 4.15 1.41 11.89; N -7.35 0.26 10.33; N -4.70 1.31 12.01; Mo 6.31 1.39 -11.25; Mo -5.54 3.95 -11.14; Mo 5.38 3.87 -11.36; Si 5.88 1.12 11.77; Si -5.37 3.03 11.78; Mo 7.25 -1.03 -11.27; Si 5.43 -3.59 11.76; N -7.10 2.75 11.70; N -7.04 -2.27 11.84"}, "run_times": ["relaxations with the learned potential PET-MAD, which propose the guest's sites, 3 runs (128 to 202 atoms): 96 to 449 s each on 16 vCPUs (AMD EPYC).", "r²SCAN relaxation, 14 runs (128 to 202 atoms): 151 to 1,184 s each on 8 vCPUs (AMD EPYC, AMD EPYC 9755, Intel Xeon).", "r²SCAN single point, with a search for lower electronic states, in the DFT code, 2 runs (128 to 202 atoms): 35 to 65 s each on one H200.", "r²SCAN single point, with a search for lower electronic states, in the DFT code, 8 runs (128 to 202 atoms): 499 to 1,546 s each on 16 vCPUs (AMD EPYC, AMD EPYC 9755, Intel Xeon).", "PBEsol stresses of the perfect crystal, for its lattice, in the DFT code (1 atoms): 5 s on 16 vCPUs (AMD EPYC).", "PBEsol single point, with a search for lower electronic states, in the DFT code, 3 runs (128 to 202 atoms): 269 to 896 s each on 16 vCPUs (AMD EPYC, Intel Xeon).", "RPBE stresses of the perfect crystal, for its lattice, in the DFT code (1 atoms): 4 s on 16 vCPUs (AMD EPYC).", "RPBE single point, with a search for lower electronic states, in the DFT code, 3 runs (128 to 202 atoms): 164 to 414 s each on 16 vCPUs (AMD EPYC, Intel Xeon).", "r²SCAN single point, with a search for lower electronic states, in the DFT code, 3 runs (202 to 203 atoms): 48 to 169 s each on one H100.", "PBEsol single point, with a search for lower electronic states, in the DFT code, 4 runs (202 to 203 atoms): 24 to 51 s each on one H100.", "RPBE single point, with a search for lower electronic states, in the DFT code, 2 runs (202 atoms): 27 to 33 s each on one H200.", "r²SCAN relaxation (202 atoms): 18 s on one H200.", "r²SCAN relaxation, 5 runs (202 to 203 atoms): 347 to 962 s each on 16 vCPUs (AMD EPYC, Intel Xeon).", "RPBE single point, with a search for lower electronic states, in the DFT code, 2 runs (202 to 203 atoms): 35 to 57 s each on one H100."]}